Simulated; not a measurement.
{"formula": "Mn2PdS4", "space_group": "Fd-3m", "property": "magnetic ground state among collinear orders", "method": {"name": "r²SCAN", "program": "dft", "known_error": "On metals of V to Ni other than oxides and halides in our tests, it told rightly whether a magnet has a net moment or is an antiferromagnet in 82 of 96, made strong magnets' net moments 14% too large on average, and gave moments to 13 of 22 that have no magnetic order. Its competing phases and elements may have used any of our builds. Put on one zero, their energies agreed within 0.13 meV per atom in nine of ten, but about one magnetic run in fifty ended in another state."}, "notes": ["The moments are spins alone, and a site's is that within a sphere whose radius is about 0.4 of its atom's shortest bond.", "The polarisation is averaged over about 0.1 eV.", "Moments that are too large can reverse the polarisation's sign, as they do in iron.", "In our tests r²SCAN made most magnetic metals' net moments too large, a few by over half. A weak moment can be several times too large, and even a large one may not be real.", "Without a U, r²SCAN can turn an insulating sulfide or selenide with moments into a metal, as r²SCAN did GaV₄S₈ in our tests, though most such metals had no gap in HSE06 either."], "caution": "Some of these results are doubtful; see the notes after them.", "values": {"magnetic_order": "ferrimagnetic", "kind_of_order_is_decided_in_this_method": true, "net_moment_μB_per_formula_unit": 6.08, "magnetisation_T": 0.57, "site_moments_μB": {"Mn": 3.41, "Pd": -0.45, "S": -0.15}, "spin_polarisation_at_fermi_level_percent": 77, "list_of_orders": [{"order": "parallel spins on Mn with Pd opposed", "energy_meV_per_magnetic_atom": 0}, {"order": "spins opposed in 1/4 of the Mn–Mn pairs at 3.53 Å and half at 6.11 Å (0.2 μB on only half of the Pd)", "energy_meV_per_magnetic_atom": 54}, {"order": "spins opposed in 1/3 of the Mn–Mn pairs at 3.53 Å and 2/3 at 6.11 Å (0.1 μB on Pd)", "energy_meV_per_magnetic_atom": 67}, {"order": "spins opposed in 2/3 of the Mn–Mn pairs at 3.53 Å and 1/3 at 6.11 Å (no moment on Pd)", "energy_meV_per_magnetic_atom": 78}]}, "structure": {"origin_choice": 2, "cell": {"a": 9.98}, "sites": [["Mn", "16c", 0, 0, 0], ["Pd", "8b", 0.375, 0.375, 0.375], ["S", "32e", 0.2397, 0.2397, 0.2397]], "relaxed_in": "r²SCAN", "starting_structure": "a calculated one, made by putting other elements into a structure from the Materials Project or the Crystallography Open Database and relaxing it with the learned potential PET-OMat"}, "ground_state": {"method": "r²SCAN", "program": "dft", "energy_above_hull_meV_per_atom": 48}, "notes_on_the_results": {"notes": ["By their coarse meshes of k-points, the list's energies can be several meV off.", "This is the lowest state found from 14 collinear starts. The list's distances and energies, per Mn, are from rougher runs with fewer k-points, on the structure relaxed from parallel spins. With the two compared states relaxed and with the full k-points, the best other state whose large spins aren't parallel lies 51 meV per Mn higher. The list leaves out further states, from +79 up."]}}